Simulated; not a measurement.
{"formula": "Ru0.75Re0.25", "space_group": "P6_3/mmc", "property": "random alloy", "of": {"alloy": "Ru1-xRex", "x": 0.25}, "method": {"name": "r²SCAN on a special quasirandom cell of 60 atoms, at 0 K and without the entropy of mixing", "program": "The DFT code, and icet 4.0 for the arrangement", "known_error": "In our tests on six alloys of two metals, the mixing energy missed the measured or fitted one by 17 meV per atom on average, and by 48 in Cu–Au."}, "notes": ["Neither end member was found to have moments, and the cell was calculated without spin.", "The distances are means over each shared site's 12 nearest atoms.", "The formation energy is relative to hcp Ru and hcp Re."], "caution": "Some of these results are doubtful; see the notes after them.", "values": {"mixing_energy_meV_per_atom": -50.4, "interaction_parameter_eV_per_shared_site": -0.269, "formation_energy_eV_per_atom": -0.05, "density_g_per_cm3": 14.74, "volume_Å3_per_atom": 13.78, "volume_above_vegards_law_percent": -0.1, "mean_nearest_neighbour_distances_Å": {"Ru–Ru": 2.69, "Ru–Re": 2.69, "Re–Re": 2.71}}, "structure": {"cell": {"a": 2.722, "c": 4.296}, "sites": [[{"Ru": 0.75, "Re": 0.25}, "2c", "1/3", "2/3", 0.25]], "relaxed_in": "r²SCAN", "starting_structure": "one between the relaxed Ru and Re, both begun in the structure of Ru, which is a measured one from the Crystallography Open Database"}, "ground_state": {"method": "r²SCAN", "program": "dft", "energy_above_hull_meV_per_atom": 41}, "notes_on_the_results": {"notes": ["Among measured and predicted phases the hull is of ReRu3 (P6_3/mmc), and lies 91 meV per atom below the end members in this structure, from which the mixing energy is taken.", "The mixing energy takes the end members on their usual meshes, and would be −49.5 meV per atom with them on the cell's own k-points. In our tests on small cells of metals, the k-points left errors of up to 4 meV per atom in the mixing energy.", "The structure is the supercell's average, in Ru's symmetry, and the atoms lie up to 0.05 Å from its sites. A learned potential took the relaxation's first steps, and DFT finished it.", "The crystal lies 41 meV per atom above another structure of this formula, one from the Materials Project in space group P6_3/mmc. That structure has a formation energy of −0.091 eV per atom and 13.7 Å³ per atom, and is listed with 8 atoms in its primitive cell. On its own mesh of k-points, that structure's gap is zero in r²SCAN."]}, "run_times": {"this_property": ["r²SCAN single point, 8 runs (2 atoms): from 1 s (2,250 k-points, light settings) to 25 s (3,750 k-points) on 4 vCPUs (AMD EPYC), summing to 85 s.", "r²SCAN single point (60 atoms, 5×5×5 k-mesh): 9.8 min on 16 vCPUs (AMD EPYC).", "r²SCAN relaxation, 4 runs (2 atoms, 4 steps): from 11 s (3,564 k-points) to 26 s (9,216 k-points) on 4 vCPUs, summing to 75 s.", "r²SCAN relaxation (60 atoms, 4×4×4 k-mesh, 6 steps): 74 min on 16 vCPUs (Intel Xeon).", "r²SCAN single point with band energies, 2 runs (2 atoms): 5 s (1,764 k-points, bands at 502 k-points) and 9 s (2,025 k-points, bands at 549 k-points) on 4 vCPUs (AMD EPYC).", "The learned potential PET-MAD, first guess at the structure, which DFT may not use (2 atoms): 18 s on 4 vCPUs (Intel Xeon).", "The learned potential PET-MAD, relaxations of the shaken end members, with the choice of their supercell (60 atoms): 28 s on 4 vCPUs (Intel Xeon).", "icet and the learned potential PET-MAD, search for a special quasirandom structure, and its relaxation to start DFT from (60 atoms): 27 s on 4 vCPUs (Intel Xeon).", "Together these used 23 vCPU-hours.", "Its runs, timed or not, include those on its pure end members."]}}